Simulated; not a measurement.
{"formula": "LaNi2Si3", "space_group": "I4/mmm", "property": "Bader charges", "method": {"name": "r²SCAN, with Bader's analysis of the density", "program": "our DFT code", "known_error": "In our tests on over 100 crystals, our DFT code's and VASP's mean charges of an element differed by 0.01 e in the median, and by about 0.3 e at most, in perchlorates, where our DFT code's match a calculation with all the electrons."}, "notes": ["Sites are numbered by element in the order of the structure's list, and are given only where an element's atoms differ by 0.05 e or more.", "A Bader charge is not an oxidation state: in a salt it's usually smaller, and in an alloy it also counts how the atoms share the space.", "Our own script averages the atoms' charges, and gives any maximum of the density on a bond between two like atoms of a non-metal or metalloid to those atoms.", "Electrons between the atoms, as in an electride, count as an atom's unless the density has a maximum there."], "structure": {"cell": {"a": 4.024, "c": 24.207}, "sites": [["La", "4e", 0, 0, 0.1498], ["Ni", "4d", 0, 0.5, 0.25], ["Ni", "4e", 0, 0, 0.405], ["Si", "4e", 0, 0, 0.2999], ["Si", "8g", 0, 0.5, 0.0488]], "relaxed_in": "r²SCAN", "starting_structure": "a calculated one from the Alexandria database"}, "values": {"mean_charges_e": {"La": 1.49, "Ni": -0.64, "Si": -0.07}, "charges_of_unlike_sites_e": {"Ni1": -0.5, "Ni2": -0.77, "Si1": -0.3, "Si2": 0.04}, "mean_basin_volumes_Å3": {"La": 19.6, "Ni": 14.4, "Si": 16.5}}, "ground_state": {"method": "r²SCAN", "program": "our DFT code", "energy_above_hull_meV_per_atom": 100, "magnetic_order": "none"}, "run_times": {"this_property": ["Our DFT code, r²SCAN single point with Bader charges (12 atoms, 576 k-points): 84 s on 4 vCPUs (Intel Xeon)."]}}